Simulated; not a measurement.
{"formula": "Cs2Hf2O5", "space_group": "C2/m", "property": "refractive index and optical absorption", "method": {"name": "r²SCAN by independent particles, moved to HSE06's gap, without excitons, local fields, phonons or spin–orbit coupling", "program": "dft", "known_error": "In our tests on 54 crystals with direct gaps over 1.2 eV, it missed the refractive index measured below the gap by 3% on average, while Abbe numbers were about a quarter too high, and absorption near the edge was often only half the measured."}, "notes": ["The remaining notes are on the crystal's structure and ground state.", "The gap in r²SCAN is typically 20 to 30% too narrow, by our tests."], "structure": {"cell": {"a": 12.278, "b": 3.982, "c": 7.591, "beta": 99.89}, "sites": [["Cs", "4i", 0.393, 0, 0.6336], ["Hf", "4i", 0.1449, 0, 0.9136], ["O", "2a", 0, 0, 0], ["O", "4i", 0.1206, 0, 0.664], ["O", "4i", 0.3194, 0, 0.0134]], "relaxed_in": "r²SCAN", "starting_structure": "a calculated one, made by putting other elements into a structure from the Materials Project or the Crystallography Open Database and relaxing it with the learned potential PET-OMat"}, "values": {"refractive_index_at_long_wavelengths": 1.8, "electronic_permittivity": 3.24, "refractive_index_at_589_nm": 1.83, "refractive_index_at_589_nm_by_polarisation": {"along b": 1.78, "nearly perpendicular to the bc plane": 1.8, "at 3° from c": 1.89}, "birefringence_at_long_wavelengths": 0.1, "birefringence_at_589_nm": 0.106, "abbe_number": 45, "onset_of_direct_absorption_at_1_per_μm_eV": 6.16, "onset_above_band_gap_eV": 0.75, "onset_of_direct_absorption_at_10_per_μm_eV": 6.5, "direct_absorption_at_589_nm_per_μm": 0, "efficiency_of_an_ideal_solar_cell_0.5_μm_thick_by_direct_absorption_percent": 0.0}, "ground_state": {"method": "r²SCAN", "program": "dft", "energy_above_hull_meV_per_atom": 39, "magnetic_order": "none"}, "notes_on_the_results": {"notes": ["Every transition is moved up by 0.84 eV, which makes the least direct gap 5.41 eV, as in HSE06. That is also its band gap.", "The transition across r²SCAN's least direct gap, at Γ, is weak: its Kane energy 2|p|²/m is 0.22 eV, as a mean over polarisations. The first transition at that point whose mean Kane energy is 1 eV or more lies 1.26 eV higher.", "Direct absorption that is under 1 per μm, but can still matter in a thick piece, begins at the least direct gap of 5.41 eV.", "Some polarisation reaches 1 per μm at 5.83 eV, and at 6.27 eV all of them do, a spread of 0.44 eV. The first polarisation lies along b and the last at 26° from c, 90° apart.", "Up to 12 eV, the mean ε₂, smoothed by 0.1 eV, has a peak of 4.9 at 9.0 eV.", "The onsets share the error of HSE06's gap. In our tests on crystals other than halides to which it gave 4 to 6 eV, HSE06 missed 14 measured band gaps by 0.4 eV on average, nearly always too narrow, and 28 edges of absorption by as much, either way."]}, "run_times": {"this_property": ["HSE06 single point with band energies (9 atoms, 30 k-points, bands at 5 k-points): 6 s on 16 vCPUs (AMD EPYC).", "r²SCAN single point with independent-particle optics (9 atoms, 108 k-points, 96 bands, k·p interpolation between the k-points): 57 s on 4 vCPUs (Intel Xeon).", "r²SCAN single point with independent-particle optics (9 atoms, 108 k-points, 1 k-point for the optics, 32 empty bands): 24 s on 4 vCPUs (Intel Xeon).", "Together these used 7.0 vCPU-minutes."]}}